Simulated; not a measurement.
{"formula": "KNiP3O9", "space_group": "R3", "property": "band gap and magnetic moments under pressure", "method": {"name": "r²SCAN+U (U = 2.4 eV on Ni), from cells of slightly less and more volume with the shape and atoms relaxed, at 0 K", "program": "dft", "known_error": "In our tests of r²SCAN on nine mostly stiff crystals without moments, the gap's dE/d ln V was on average 1.0 eV from the measured one and its dE/dP 7 meV per GPa, though a soft crystal's error per GPa can be many times that, and those tests say nothing of a magnet's slopes."}, "notes": ["The remaining notes are on the crystal's structure and ground state.", "In our tests on oxides of divalent Mn or Ni, the gap in r²SCAN with a U was mostly too narrow, by up to 1.8 eV.", "r²SCAN+U can choose the wrong magnetic order, or give one to a crystal that really has none."], "caution": "Some of these results are doubtful; see the notes after them.", "structure": {"cell": {"a": 10.107, "c": 6.968}, "sites": [["K", "3a", 0, 0, 0], ["Ni", "3a", 0, 0, 0.4922], ["P", "9b", 0.1051, 0.7615, 0.3592], ["O", "9b", 0.0538, 0.7016, 0.5742], ["O", "9b", 0.0778, 0.89, 0.316], ["O", "9b", 0.1881, 0.0732, 0.6671]], "relaxed_in": "r²SCAN+U (U = 2.4 eV on Ni)", "starting_structure": "a measured one from the Crystallography Open Database"}, "values": {"gap_slope_with_pressure_meV_per_GPa": null, "gap_slope_with_log_volume_eV": null, "least_direct_gap_slope_with_log_volume_eV": -1.82, "log_moment_slope_with_log_volume": -0.01, "hydrostatic_bulk_modulus_GPa": 40.7}, "ground_state": {"method": "r²SCAN+U", "program": "dft", "energy_above_hull_meV_per_atom": 0, "band_gap_eV": 5.08, "magnetic_order": "ferromagnetic", "kind_of_order_is_decided_in_this_method": false}, "notes_on_the_results": {"notes": ["With 2% less and more volume (steps of 0.02 in ln V), and the shape and atoms relaxed, in the same magnetic order, the pressure changes by +0.84 and −0.79 GPa, which is a bulk modulus of 40.7 GPa. Each 1% of volume changes a by 0.30% and c by 0.39%.", "The r²SCAN+U gap changes by +30 meV when squeezed and by −39 meV when stretched. Those make no single slope. The squeezed side alone gives a dE/d ln V of −1.48 eV and the stretched side −1.95, and neither counts as a result.", "The least direct gap changes by +35 meV when squeezed and by −38 meV when stretched, so its dE/d ln V is −1.82 eV and its dE/dP is 44.7 meV per GPa.", "The integral of the spin density's size, which is 0.15 μB per atom, changes by +0.03% when squeezed and by −0.03% when stretched, so d ln m/d ln V is −0.01. The net moment doesn't change.", "The remaining notes are on the crystal's structure and ground state.", "The magnetic order is undecided, since the lowest states are too close to rank with confidence."]}, "run_times": {"this_property": ["r²SCAN+U relaxation in a fixed cell, 5 runs (14 atoms, 6×6×6 k-mesh, spin-polarised): from 18 s (2 steps) to 51 s (8 steps) on 16 vCPUs (AMD EPYC), summing to 3.0 min.", "r²SCAN+U single point with band energies, 3 runs (14 atoms, 6×6×6 k-mesh, spin-polarised): from 16 s (bands at 42 k-points) to 20 s (bands at 50 k-points) on 16 vCPUs (AMD EPYC), summing to 55 s.", "Together these used 62 vCPU-minutes."]}}